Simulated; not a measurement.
{"formula": "Li4FeW3O12", "space_group": "P2", "property": "effective masses", "method": {"name": "r²SCAN+U without spin–orbit coupling or phonons, as the bare bands' conductivity masses, averaged over each edge's carriers at 300 K", "program": "The DFT code and BoltzTraP2 26.3.1"}, "notes": ["A carrier's mass is the harmonic mean over directions.", "The distance to the next band is the least at one k-point, among the states within 0.1 eV of the edge.", "A density-of-states mass is that of one band with both spins which would hold as many carriers.", "Spin–orbit coupling on its heavy atoms can change the masses markedly.", "The moments are held in their order, which a real crystal may have lost at 300 K. Another order, even of nearly the same energy, can halve or double a heavy mass.", "Values are capped at 50 mₑ. A heavier mass is only rough, and the interpolation's noise can make it far too light.", "These masses can depend strongly on the U, and with the same U two codes differed by a quarter in one of our tests. Real carriers in such a crystal may hop as small polarons, which are left out.", "Coordinates of k are in the reciprocal axes of the conventional cell.", "The remaining notes are on the crystal's structure and ground state.", "In our tests on oxides, the gap in r²SCAN with a U missed measured ones by 0.5 eV on average, and was about as often too wide as too narrow.", "r²SCAN+U can choose the wrong magnetic order, or give one to a crystal that really has none."], "caution": "Some of these results are doubtful; see the notes after them.", "structure": {"cell": {"a": 4.934, "b": 8.823, "c": 4.993, "beta": 90.61}, "sites": [["Li", "1a", 0, 0, 0], ["Li", "1b", 0, 0.3509, 0.5], ["Li", "1c", 0.5, 0.8702, 0], ["Li", "1d", 0.5, 0.5083, 0.5], ["Fe", "1a", 0, 0.6025, 0], ["W", "1b", 0, 0.7659, 0.5], ["W", "1c", 0.5, 0.311, 0], ["W", "1d", 0.5, 0.0845, 0.5], ["O", "2e", 0.1912, 0.8071, 0.8095], ["O", "2e", 0.2269, 0.6318, 0.3415], ["O", "2e", 0.2601, 0.9535, 0.3467], ["O", "2e", 0.2643, 0.4397, 0.839], ["O", "2e", 0.2951, 0.2694, 0.3114], ["O", "2e", 0.2968, 0.128, 0.8087]], "relaxed_in": "r²SCAN+U (U = 2.5 eV on Fe and 3 eV on W)", "starting_structure": "a calculated one from the Materials Project"}, "values": {"electron_mass_mₑ": 2.6, "electron_masses_by_direction_mₑ": {"along b": 1.9, "at 10° from [10−1]": 2.2, "at 10° from [101]": 5.3}, "electron_density_of_states_mass_mₑ": 1.8, "effective_density_of_conduction_states_at_300_K_per_cm3": 5.9e+19, "conduction_bottom_at": "Γ", "distance_to_the_next_conduction_band_of_its_spin_eV": 0.16, "distance_to_the_conduction_bottom_of_the_other_spin_eV": 0.06, "hole_mass_mₑ": 21, "hole_masses_by_direction_mₑ": {"at 20° from the normal to the bc plane": 11, "at 20° from c": 23, "along b": "over 50"}, "hole_density_of_states_mass_mₑ": 8.5, "effective_density_of_valence_states_at_300_K_per_cm3": 6.3e+20, "valence_top_at": "zone-boundary point k = (0.5, 0, 0)", "distance_to_the_next_valence_band_of_its_spin_eV": 1.71, "distance_to_the_valence_top_of_the_other_spin_eV": 0.97}, "ground_state": {"method": "r²SCAN+U", "program": "dft", "energy_above_hull_meV_per_atom": 55, "magnetic_order": "ferromagnetic", "kind_of_order_is_decided_in_this_method": false}, "notes_on_the_results": {"notes": ["Holes, whose edge lies at the zone-boundary point k = (0.5, 0, 0): 10.6 mₑ at 20° from the normal to the bc plane, 22.7 at 20° from c and 510 along b, with a harmonic mean of 21.4. Their density-of-states mass, that of one band with both spins which would hold as many carriers as all their valleys do, is 8.54 mₑ. At the edge's own wavevector, the next band of its spin lies 1.87 eV lower. Among the states within 0.1 eV of the edge, that vertical distance falls to about 1.71 eV. The other spin's edge lies about 0.97 eV lower.", "The remaining notes are on the crystal's structure and ground state.", "The magnetic order is undecided, since the lowest states are too close to rank with confidence.", "The gap depends on the order: in r²SCAN+U and on the same k-points, another state, with opposed spins and no net moment, has a gap that is 0.08 eV wider."], "on_the_method": {"known_error": "We have no test on magnets or on bands as narrow as its holes', whose masses depend strongly on the functional and the U, and whose real carriers often hop as small polarons."}}, "run_times": {"this_property": ["r²SCAN+U single point with band energies, 5 runs (20 atoms, 180 k-points, spin-polarised): from 40 s (bands at 80 k-points) to 1.9 min (bands at 320 k-points) on 16 vCPUs (Intel Xeon), summing to 6.3 min.", "BoltzTraP2, band interpolation and Boltzmann transport (20 atoms, 7 bands, 399 irreducible k-points): 9 s on 4 vCPUs (AMD EPYC).", "Together these used 1.7 vCPU-hours."]}}